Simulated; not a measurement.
{"formula": "TlHgCl3", "space_group": "Pnma", "property": "spin–orbit splittings at the band edges", "method": {"name": "r²SCAN with spin–orbit coupling", "program": "dft", "known_error": "In our tests on 11 semiconductors with no atom heavier than tellurium, r²SCAN's split-off energies were typically 5% under the measured ones (in Carrier and Wei, arXiv:cond-mat/0403409), while its gaps are usually too narrow, and its spin splittings have had only one test against measurement (Sakano et al., arXiv:1205.3005)."}, "notes": ["The bands, and so the gap, were made self-consistent with spin–orbit coupling, with no atom moved.", "The crystal has an inversion, which with time reversal keeps every level twofold, so no band's spins are split.", "Coordinates of k are in the reciprocal axes of the conventional cell.", "The remaining notes are on the crystal's structure and ground state.", "Without spin–orbit coupling, the gap in r²SCAN+rVV10 of a halide of Tl or Pb is typically about 10% too narrow."], "values": {"r²SCAN_gap_without_the_coupling_eV": 2.79, "r²SCAN_gap_with_the_coupling_eV": 2.75, "valence_top_at": "near k = (0, 0, 0.33)", "conduction_bottom_at": "zone-boundary point k = (0, 0, 0.5)", "valence_spin_splitting_meV": 0, "valence_spin_splitting_coefficient_α_eV_Å": 0, "conduction_spin_splitting_meV": 0, "conduction_spin_splitting_coefficient_α_eV_Å": 0}, "measured": ["Measured: band gap 2.74 eV (single crystal, 292 K, optical absorption edge)."], "structure": {"cell": {"a": 8.911, "b": 4.275, "c": 14.072}, "sites": [["Tl", "4c", 0.0601, 0.25, 0.1704], ["Hg", "4c", 0.3268, 0.25, 0.95], ["Cl", "4c", 0.2201, 0.25, 0.7909], ["Cl", "4c", 0.3441, 0.25, 0.5134], ["Cl", "4c", 0.4594, 0.25, 0.1044]], "relaxed_in": "r²SCAN+rVV10", "starting_structure": "a calculated one from the Materials Project"}, "ground_state": {"method": "r²SCAN+rVV10", "program": "dft", "energy_above_hull_meV_per_atom": 0, "magnetic_order": "none"}, "notes_on_the_results": {"notes": ["Without the coupling, neither edge is a threefold level that lies clear of the other bands, so no split-off energy is given."]}, "run_times": {"this_property": ["r²SCAN single point, 2 runs (20 atoms): 16 s (16 k-points) and 35 s (72 k-points) on 4 vCPUs (AMD EPYC).", "r²SCAN single point with band energies (20 atoms, 16 k-points, bands at 60 k-points): 21 s on 16 vCPUs (AMD EPYC).", "r²SCAN single point with band energies, 2 runs (20 atoms, 16 k-points): 20 s (bands at 9 k-points) and 25 s (bands at 17 k-points) on 4 vCPUs (AMD EPYC).", "r²SCAN+SOC single point with band energies (20 atoms, 16 k-points, with a search for the band edges over many further k-points): 29 s on 16 vCPUs (AMD EPYC).", "Together these used 20 vCPU-minutes."]}}